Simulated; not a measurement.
{"formula": "YAlC", "space_group": "Cmcm", "property": "Bader charges", "method": {"name": "r²SCAN+rVV10, with Bader's analysis of the density", "program": "our DFT code", "known_error": "In our tests on over 100 crystals, our DFT code's and VASP's mean charges of an element differed by 0.01 e in the median, and by about 0.3 e at most, in perchlorates, where our DFT code's match a calculation with all the electrons."}, "notes": ["A Bader charge is not an oxidation state: in a salt it's usually smaller, and in an alloy it also counts how the atoms share the space.", "Our own script averages the atoms' charges, and gives any maximum of the density on a bond between two like atoms of a non-metal or metalloid to those atoms.", "Electrons between the atoms, as in an electride, count as an atom's unless the density has a maximum there."], "structure": {"cell": {"a": 3.4, "b": 11.404, "c": 5.035}, "sites": [["Y", "4c", 0, 0.1723, 0.25], ["Al", "4c", 0, 0.4293, 0.25], ["C", "4c", 0, 0.8277, 0.25]], "relaxed_in": "r²SCAN+rVV10", "starting_structure": "a calculated one from the Materials Cloud three-dimensional crystals database, as copied in the data set Massive Atomic Diversity"}, "values": {"mean_charges_e": {"Y": 1.72, "Al": 0.88, "C": -2.6}, "mean_basin_volumes_Å3": {"Y": 14.4, "Al": 14.8, "C": 19.5}}, "ground_state": {"method": "r²SCAN+rVV10", "program": "our DFT code", "energy_above_hull_meV_per_atom": 4, "magnetic_order": "none"}, "run_times": {"this_property": ["Our DFT code, r²SCAN+rVV10 single point with Bader charges (6 atoms, 900 k-points): 10 s on 4 vCPUs (AMD EPYC)."]}}